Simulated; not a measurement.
{"formula": "La5Pd6In11", "space_group": "Cmmm", "property": "electric field gradients and quadrupole couplings", "method": {"name": "r²SCAN", "program": "our DFT code", "known_error": "In our tests on 74 crystals, 83 quadrupole couplings of various elements lay typically 10% from the measured ones, and within 25% four times in five, though small ones can be far off."}, "notes": ["The gradients are for atoms at rest. Vzz is the tensor's principal value of largest size. A coupling is the size of eQVzz/h, for the isotope's tabulated quadrupole moment Q (Stone, IAEA, INDC(NDS)-0833, 2021). A site's number counts its element's sites in the structure's order.", "Spin–orbit coupling is left out, which can move the gradients at and beside In. In our tests it moved some heavy elements' by next to nothing, and Bi's in Bi₂Se₃ by over half."], "caution": "Some of these results are doubtful; see the notes after them.", "structure": {"cell": {"a": 15.041, "b": 15.092, "c": 4.575}, "sites": [["La", "2a", 0, 0, 0], ["La", "8q", 0.1388, 0.3279, 0.5], ["Pd", "4i", 0, 0.4033, 0], ["Pd", "8q", 0.0907, 0.1388, 0.5], ["In", "2c", 0.5, 0, 0.5], ["In", "4g", 0.3359, 0, 0], ["In", "4h", 0.2026, 0, 0.5], ["In", "4i", 0, 0.2216, 0], ["In", "8p", 0.1955, 0.1559, 0]], "relaxed_in": "r²SCAN", "starting_structure": "a guess, made by putting other elements into another crystal's structure, and relaxing or resizing it with learned potentials"}, "values": {"sites": {"La1": {"Vzz_1e21_V_per_m2": 12.1, "asymmetry": 0.66, "isotope": "139La", "quadrupole_coupling_size_MHz": 60.2, "highest_NQR_line_MHz": 12.3}, "La2": {"Vzz_1e21_V_per_m2": 3.2, "asymmetry": 0.08, "isotope": "139La", "quadrupole_coupling_size_MHz": 15.9, "highest_NQR_line_MHz": 3.41}, "Pd1": {"Vzz_1e21_V_per_m2": 5.3, "asymmetry": 0.83, "isotope": "105Pd", "quadrupole_coupling_size_MHz": 84.6, "highest_NQR_line_MHz": 23.0}, "Pd2": {"Vzz_1e21_V_per_m2": 11.6, "asymmetry": 0.13, "isotope": "105Pd", "quadrupole_coupling_size_MHz": 185, "highest_NQR_line_MHz": 55.3}, "In1": {"Vzz_1e21_V_per_m2": 22.6, "asymmetry": 0.08, "Vzz_axis": "along a", "isotope": "115In", "quadrupole_coupling_size_MHz": 423, "highest_NQR_line_MHz": 70.4}, "In2": {"Vzz_1e21_V_per_m2": -3.87, "asymmetry": 0.2, "Vzz_axis": "along b", "isotope": "115In", "quadrupole_coupling_size_MHz": 72.3, "highest_NQR_line_MHz": 12.0}, "In3": {"Vzz_1e21_V_per_m2": 10.8, "asymmetry": 0.78, "Vzz_axis": "along c", "isotope": "115In", "quadrupole_coupling_size_MHz": 202, "highest_NQR_line_MHz": 31.9}, "In4": {"Vzz_1e21_V_per_m2": 9.35, "asymmetry": 0.57, "Vzz_axis": "along a", "isotope": "115In", "quadrupole_coupling_size_MHz": 175, "highest_NQR_line_MHz": 28.3}, "In5": {"Vzz_1e21_V_per_m2": 9.91, "asymmetry": 0.5, "Vzz_axis": "along b", "isotope": "115In", "quadrupole_coupling_size_MHz": 185, "highest_NQR_line_MHz": 30.2}}}, "ground_state": {"method": "r²SCAN", "program": "our DFT code", "energy_above_hull_meV_per_atom": 0, "magnetic_order": "none"}, "notes_on_the_results": {"notes": ["By Löwdin's projections, In1's p orbital along the axis of Vzz holds 0.56 electrons, and the two across it 0.80 each on average; In3's p orbital along the axis of Vzz holds 0.60 electrons, and the two across it 0.75 each on average; In5's p orbital along the axis of Vzz holds 0.64 electrons, and the two across it 0.76 each on average. These counts move charge from anions to cations, so they compare only between sites with like neighbours, and to about 0.03 electron. In our tests such counts followed large changes of a gradient, but not always those of about 10%.", "The gradient at Pd1 and Pd2 is what is left of large parts that cancel. In our repeats of gradients over 0.3 × 10²¹ V/m² that passed our other checks, our DFT code's and VASP's sizes differed by over a quarter at 3 of 36 sites of Pd and 12 of 55 of Pt.", "At La1, La2, Pd1 and Pd2, a coarser mesh of k-points may change the gradient by up to a quarter, or by 0.04 × 10²¹ V/m² where it is small.", "Where the asymmetry is near 1, Vzz's sign and axis say little."]}, "run_times": {"this_property": ["Our DFT code, r²SCAN single point with electric field gradients, 2 runs (22 atoms): 22 s (192 k-points) and 64 s (350 k-points) on 16 vCPUs.", "Our DFT code, r²SCAN single point (22 atoms, 192 k-points): 67 s on 16 vCPUs (Intel Xeon).", "Together these used 41 vCPU-minutes."]}}